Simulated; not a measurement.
{"formula": "Pd6Ag5Sn", "space_group": "P2/m", "property": "orbital make-up of the electronic states", "method": {"name": "r²SCAN, with Löwdin's projections of the states", "program": "our DFT code", "known_error": "In our tests on 61 crystals, our DFT code and VASP agreed within 0.05 eV on a centre and 1 point on a share nine times in ten, but another choice of orbitals often changes a share by 10 to 60% of itself, and typically moves a centre by 0.1 eV, or by 0.3 for an early metal's d and 0.7 for a metal's p."}, "notes": ["Our DFT code projects the states on free atoms' orbitals, made orthogonal by Löwdin's method, and our own script averages over energy, so counts and shares are approximate.", "A shell's centre is the mean energy of the middle 80% of its filled states, over all its element's atoms, and its marks are the means around their 10% and 90% points. Its count includes its share of the bonds, so a formally empty shell has one too.", "Energies are from the Fermi level, and states are counted down to −12 eV, or −17 for Sn 5s and Sn 5p. A shell may have gaps between its marks, so its centre is a mean and needn't be a level. Weight in a distant band can pull a mark far out, and the centre too.", "Densities of states are of both spins, and are converged to about 5%, except beside narrow peaks and in dips. Those at the Fermi level are averaged over about 0.1 eV, so beside a steep edge they take in its tail.", "The rest of the states lies in shells that aren't named, such as most elements' outer s, or in no orbital, as between the atoms. Most metals' empty p shells aren't projected on, so their neighbours' counts and shares take in part of that weight.", "These states are calculated without spin–orbit coupling, which would split Sn 5p."], "structure": {"cell": {"a": 4.664, "b": 6.061, "c": 7.016, "beta": 100.26}, "sites": [["Pd", "2i", 0, 0.2577, 0], ["Pd", "4o", 0.35, 0.2529, 0.6753], ["Ag", "1d", 0.5, 0, 0], ["Ag", "2m", 0.1558, 0, 0.3372], ["Ag", "2n", 0.1572, 0.5, 0.3442], ["Sn", "1e", 0.5, 0.5, 0]], "relaxed_in": "r²SCAN", "starting_structure": "a calculated one from the Alexandria database"}, "values": {"filled_shells": {"Pd 4d": {"electrons_per_atom": 9.5, "centre_eV": -2.37, "lower_mark_eV": -4.8, "upper_mark_eV": -1.1}, "Ag 4d": {"electrons_per_atom": 9.8, "centre_eV": -4.33, "lower_mark_eV": -5.4, "upper_mark_eV": -2.1}, "Sn 5s": {"electrons_per_atom": 1.4, "centre_eV": -8.06, "lower_mark_eV": -9.3, "upper_mark_eV": -1.9}, "Sn 5p": {"electrons_per_atom": 2.6, "centre_eV": -4.13, "lower_mark_eV": -5.9, "upper_mark_eV": -1.0}}, "states_at_the_fermi_level_per_eV_per_atom": 0.22, "mean_states_per_eV_per_atom_in_ranges_from_the_fermi_level": {"−1.5 to 0 eV": 1.01, "−0.3 to 0 eV": 0.25, "0 to 0.3 eV": 0.23, "0 to 1.5 eV": 0.28}, "shares_at_the_fermi_level_percent": {"Pd 4d": 36, "Sn 5p": 13, "Ag 4d": 9, "Sn 5s": 2, "the rest": 39}, "states_at_the_fermi_level_per_eV_per_atom_of_its_element": {"Pd 4d": 0.16, "Ag 4d": 0.047, "Sn 5s": 0.062, "Sn 5p": 0.35}}, "ground_state": {"method": "r²SCAN", "program": "our DFT code", "energy_above_hull_meV_per_atom": 19, "magnetic_order": "none"}, "notes_on_the_results": {"notes": ["Within 1.5 eV of the Fermi level the density of states, per eV and atom and averaged over about 0.1 eV, is highest (2.07) at −1.25 eV. Within 1.5 eV of the Fermi level it is lowest (0.22) at the Fermi level."]}, "run_times": {"this_property": ["Our DFT code, r²SCAN single point with density of states (12 atoms, 240 k-points, 1,540-point k-mesh for the density of states): 64 s on 16 vCPUs (AMD EPYC)."]}}